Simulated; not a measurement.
{"formula": "Ba2Pt", "space_group": "R-3m", "property": "surface energy and work function", "of": {"face": "(1 0 -1 10)", "termination": "Ba, with Pt at 0.81 Å beneath it as cut"}, "method": {"name": "r²SCAN+rVV10 on a slab", "program": "dft", "known_error": "In our r²SCAN tests, work functions were 0.2 eV too low on average and up to 0.7 (37 faces of 16 crystals), and five elements' mean surface energies within 21% of measurement; compounds' are untested."}, "notes": ["Those differ slightly, which adds to the error of any difference between the runs, and can by itself fail a check.", "The surface stress is rough: in our test on one face of a metal, it went from 0.8 to 1.9 N/m with the mesh and the thickness.", "Layers, chains or molecules can stay where the learned potential left them, with forces under the limit, so the outer atoms' moves are unsure.", "The cut breaks 2.9 Ba–Pt (3.12 Å) bonds per nm², for the two new faces together.", "The slab is bare and stoichiometric. A learned potential (PET-OMat) chose its cut and starting positions, from which r²SCAN+rVV10 relaxed it. A reconstruction may have been missed, and no other thickness was tried.", "The values leave out spin–orbit coupling."], "caution": "The crystal's structure or ground state is in some doubt; see the notes after the results.", "values": {"surface_energy_J_per_m2": 0.43, "work_function_eV": 2.37, "tensile_surface_stress_averaged_over_directions_N_per_m": 0.2, "outer_atoms_move_out_from_slab_middle_A": {"Ba": -0.11}}, "structure": {"cell": {"a": 4.553, "c": 22.26}, "sites": [["Ba", "6c", 0, 0, 0.2583], ["Pt", "3a", 0, 0, 0]], "relaxed_in": "r²SCAN+rVV10", "starting_structure": "a calculated one from the Materials Cloud three-dimensional crystals database, as copied in the data set Massive Atomic Diversity", "slab": {"atoms": 24, "thickness_A": 15.5, "surface_cell": {"a": 4.55, "b": 15.09, "gamma": 90.0}}}, "ground_state": {"method": "r²SCAN+rVV10", "program": "dft", "energy_above_hull_meV_per_atom": 0, "magnetic_order": "none"}, "notes_on_the_results": {"notes": ["The remaining notes are on the crystal's structure and ground state.", "Only estimates put some other structures of this formula higher, so one may still be lower. They rest partly on a stored DFT result in the DFT code's r²SCAN, shifted by a fit to the scale of the DFT code's r²SCAN+rVV10, and partly on a structure that a learned potential relaxed, and DFT didn't."]}, "run_times": {"this_property": ["The learned potential PET-OMat, first guess at the structure, which DFT may not use (3 atoms): 8 s on 4 vCPUs (Intel Xeon).", "The learned potential PET-OMat, screening and relaxations of candidate slabs, 2 runs (at most 112 atoms): 33 s (1 face) and 35 s (12 faces) on 16 vCPUs.", "r²SCAN+rVV10 relaxation in a fixed cell (6 atoms, 64 k-points, cell with vacuum, 4 steps): 10 s on 4 vCPUs (AMD EPYC).", "r²SCAN+rVV10 relaxation in a fixed cell (24 atoms, 24 k-points, cell with vacuum, 5 steps): 73 s on 16 vCPUs (AMD EPYC).", "r²SCAN+rVV10 single point (6 atoms, 144 k-points, cell with vacuum): 18 s on 4 vCPUs (AMD EPYC).", "r²SCAN+rVV10 single point (3 atoms, 1,296 k-points): 19 s on 4 vCPUs (AMD EPYC).", "r²SCAN+rVV10 single point, 2 runs: 33 s (3 atoms, 1,632 k-points) and 61 s (24 atoms, 48 k-points, cell with vacuum) on 16 vCPUs (AMD EPYC).", "Together these used 66 vCPU-minutes.", "These runs were for 2 cuts of its faces together."]}}